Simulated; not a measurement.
{"formula": "SrF2", "space_group": "Fm-3m", "property": "relaxed structure and formation energy", "method": {"name": "r²SCAN", "program": "dft", "known_error": "On oxides and halides in our tests, it missed measured formation enthalpies by 0.07 eV per atom and volumes by 1% on average. Its competing phases and elements may have used any of our builds. Put on one zero, their energies agreed within 0.13 meV per atom in nine of ten, but about one magnetic run in fifty ended in another state."}, "notes": ["The hull is built from a list of measured and predicted phases of these elements, in the same method. Most of those were relaxed by a learned potential and then loosely by DFT, which in a few left the potential's cell as it was.", "The formation energy is relative to fcc Sr (ferromagnetic in r²SCAN, unlike the real metal; the moments lower that metal by about 8 meV per Sr atom) and F₂ molecules.", "The gap of a halide in r²SCAN is typically 25 to 35% too narrow, by our tests."], "structure": {"cell": {"a": 5.791}, "sites": [["Sr", "4a", 0, 0, 0], ["F", "8c", 0.25, 0.25, 0.25]], "relaxed_in": "r²SCAN", "before_relaxation": {"source": "a calculated one from the Materials Project", "space_group": "Pnma", "cell": {"a": 12.258, "b": 4.069, "c": 4.426}, "sites": [["Sr", "4c", 0.1367, 0.25, 0.0672], ["F", "4c", 0.2287, 0.25, 0.5636], ["F", "4c", 0.4618, 0.25, 0.7041]]}}, "values": {"formation_energy_eV_per_atom": -4.24, "energy_above_hull_meV_per_atom": 0, "cohesive_energy_eV_per_atom": 5.42, "band_gap_eV": 7.6, "gap_is_direct": false, "least_direct_gap_eV": 7.7, "density_g_per_cm3": 4.3, "volume_Å3_per_atom": 16.18, "magnetic_order": "none", "dimensions_of_bonding": 3, "is_polar": false, "nearest_neighbours_Å": {"Sr–F": 2.51}, "neighbours": {"Sr": "8 F at 2.51 Å [SrF₈ cube]", "F": "4 Sr at 2.51 Å"}, "lowest_mixture_of_other_formulas": [{"formula": "Sr2F5", "space_group": "Ibam", "share_of_atoms": 0.933, "formation_energy_eV_per_atom": -3.609, "structure_is_from": "Alexandria"}, {"formula": "Sr", "share_of_atoms": 0.067}], "energy_above_that_mixture_meV_per_atom": -872}, "measured": ["Measured at an unlisted temperature: a = 5.800 Å (Wyckoff, Crystal Structures, volume 1, 1963; COD 9009043). The relaxed volume is 0.5% smaller.", "The measured enthalpy of formation is −4.209 eV per atom, at 298 K, from the enthalpy of precipitation, taken here to be of the form with space group Fm-3m (Finch et al., Canadian Journal of Chemistry, 1968).", "The measured bulk modulus is 71.4 GPa, at 298 K, by ultrasonic pulse superposition, on a single crystal (Jones, thesis, 1976).", "The measured isotropic shear modulus is 35 GPa, at 298 K, by ultrasonic pulse superposition, on a single crystal (Jones, thesis, 1976).", "The measured isotropic Young's modulus is 90 GPa (quoted by Sanghera et al., Materials, 2012).", "The measured hardness is 1.68 GPa, a Vickers hardness, under a 50 g load, by indentation, on a single crystal (Newberg et al., NTIS Report AD-A023 460, 1976).", "The measured Debye temperature is 380 K, from the elastic constants, on a single crystal (Gerlich, Physical Review, 1964).", "The measured melting point is 1750 K (quoted by Shang et al., arXiv:2505.10692, 2025).", "The measured heat capacity is 23.33 J/(K·mol of atoms), at 298.15 K (quoted by the CRC Handbook of Chemistry and Physics, 2000).", "The measured standard entropy is 27.37 J/(K·mol of atoms), at 298.15 K (quoted by the CRC Handbook of Chemistry and Physics, 2000).", "The measured thermal conductivity of the lattice is 9.3 W/(m K), at 300 K, on a crystal (quoted by Karimov et al., 2019).", "The measured static permittivity is 6.46, at 300 K, by the method of substitution, on single crystals (Andeen et al., Journal of Applied Physics, 1971).", "The measured electronic permittivity is 2.07, on a single crystal (quoted by Rodnyi, Physics of the Solid State, 2024).", "The measured refractive index is 1.435, on a powder (Swanson et al., NBS Circular 539, 1955).", "The measured Stokes shift of dilute Ce³⁺ in this crystal is 0.15 eV (assessed by Dorenbos, Journal of Materials Chemistry C, 2023).", "The measured elastic constants are C₁₁ = 124.8 GPa and C₄₄ = 31.9 GPa, at 298 K, by ultrasonic pulse superposition, on a single crystal (Jones, thesis, 1976).", "The measured elastic constant C₁₂ is 44.6 GPa, at room temperature, on a single crystal (quoted by Yousefpour and Bhattacharya, arXiv:2612.09144, 2026).", "A measured enthalpy of formation is usually for about 298 K, and from the elements in their standard states. It includes zero-point motion and the heat that the compound and its elements take up from 0 K, which a calculated formation energy leaves out.", "A measured gap includes the effects of vibrations and of spin–orbit coupling, which usually narrow it, and an optical one is lower again by the exciton's binding. Where the gap is indirect, a value that isn't said to be direct or indirect may be the lowest direct gap.", "Measured: cohesive energy 1534 kJ/mol (atomization energy of the solid, per formula unit).", "Measured: cohesive energy 367.1 kcal/mol.", "Measured: cohesive energy 5.3 eV per atom (atomization energy of the solid, per formula unit).", "Measured: density 4.24 g/cm³ (293 K).", "Measured: density 4.28 g/cm³ (CaF2 type, powder, 301 K, X-ray diffraction).", "Measured: density 4.24 g/cm³ (theoretical full density).", "Measured: formation enthalpy -289 kcal/mol, or -4.177 eV/atom (298 K).", "Measured: formation enthalpy -1215 kJ/mol, or -4.198 eV/atom (298 K).", "Measured: formation enthalpy -1215 kJ/mol (298 K).", "Measured: volume 15.54 Å³/atom (diffraction).", "Measured: volume 16.26 Å³/atom (diffraction)."], "notes_on_the_results": {"notes": ["DFT reaches this structure both by itself and after a learned potential has taken the relaxation's first steps. No distortion of lower symmetry was looked for, except any that an order of spins or orbitals brings, so the crystal may be unstable against one.", "The crystal's relaxation began in space group Pnma with 12 atoms in the primitive cell, and ended within 0.03 Å of the higher symmetry of space group Fm-3m.", "Through its 8 F, Sr shares edges with 12 Sr.", "Another structure of this formula, one from the Materials Project in space group Pnma, lies 27 meV per atom above the crystal.", "The relaxed crystal is itself among the listed phases, one from the Materials Project, and the Materials Project or the COD lists a sample in its space group.", "No moments survive from a start with parallel spins.", "The band gap is indirect, from X to Γ. The least direct gap lies at Γ."]}, "run_times": {"relaxation_and_ground_state": ["r²SCAN single point, 5 runs: from 5 s (3 atoms, 6×6×6 k-mesh, spin-polarised) to 12 s (12 atoms, 50 k-points, spin-polarised) on 4 vCPUs, summing to 43 s.", "r²SCAN relaxation, 4 runs: from 5 s (12 atoms, 32 k-points, 2 steps) to 13 s (12 atoms, 32 k-points, 8 steps) on 4 vCPUs (AMD EPYC), summing to 32 s.", "r²SCAN single point with band energies, 2 runs (3 atoms, 6×6×6 k-mesh): 4 s (bands at 46 k-points) and 6 s (bands at 6 k-points) on 4 vCPUs.", "Together these used 5.7 vCPU-minutes."]}}